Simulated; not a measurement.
{"formula": "Ni(SO4)2", "space_group": "R3", "property": "orbital make-up of the electronic states", "method": {"name": "r²SCAN+U (U = 2.4 eV on Ni), with Löwdin's projections of the states", "program": "our DFT code", "known_error": "In our tests on eleven compounds of Cr to Ni, VASP's U, which acts on other orbitals than our DFT code's, gave the d states 1 to 9 points more of the valence edge, in one made the lowest empty state another band's, and moved the d states' centre up by up to 0.4 eV and the anion's p down by up to 0.6 in the five where those were compared, while another choice of orbitals often changes a share by 10 to 60% of itself."}, "notes": ["Our DFT code projects the states on free atoms' orbitals, made orthogonal by Löwdin's method, and our own script averages over energy, so counts and shares are approximate.", "A shell's centre is the mean energy of the middle 80% of its filled states, over all its element's atoms, and its marks are the means around their 10% and 90% points. Its count includes its share of the bonds, so a formally empty shell has one too.", "What a shell has below the lowest energy that is counted, as in the 2s bands of N, O and F, is left out, so its count can be short.", "Energies are from the valence-band top, and states are counted down to −12 eV. A shell may have gaps between its marks, so its centre is a mean and needn't be a level. Weight in a distant band can pull a mark far out, and the centre too.", "The U lowers the filled states of the shell that it acts on and raises the empty ones, so these figures depend on its size.", "The shares of the highest filled and the lowest empty state are means over any states that are degenerate with them. Those within 0.3 eV can differ, since a flatter band nearby can outweigh that state.", "The rest of the states lies in shells that aren't named, such as most elements' outer s, or in no orbital, as between the atoms. Most metals' empty p shells aren't projected on, so their neighbours' counts and shares take in part of that weight.", "The remaining notes are on the crystal's structure and ground state.", "In our tests on oxides, the gap in r²SCAN with a U missed measured ones by 0.5 eV on average, and was about as often too wide as too narrow.", "r²SCAN+U can choose the wrong magnetic order, or give one to a crystal that really has none."], "caution": "The crystal's structure or ground state is in some doubt; see the notes after the results.", "values": {"filled_shells": {"Ni 3d": {"electrons_per_atom": 8.1, "centre_eV": -2.48, "lower_mark_eV": -5.2, "upper_mark_eV": -0.8}, "S 3p": {"electrons_per_atom": 1.2, "centre_eV": -6.11, "lower_mark_eV": -7.2, "upper_mark_eV": -3.0}, "O 2p": {"electrons_per_atom": 4.8, "centre_eV": -3.15, "lower_mark_eV": -7.2, "upper_mark_eV": -0.5}}, "shares_within_0.3_eV_of_the_valence_band_top_percent": {"O 2p": 86, "Ni 3d": 12, "the rest": 1}, "shares_within_0.3_eV_of_the_conduction_band_bottom_percent": {"O 2p": 95, "Ni 3d": 3, "the rest": 1}, "shares_of_the_highest_filled_state_percent": {"O 2p": 86, "Ni 3d": 12, "the rest": 1}, "shares_of_the_lowest_empty_state_percent": {"O 2p": 97, "Ni 3d": 1, "the rest": 1}, "other_spins_edge_below_the_valence_band_top_eV": 0.16, "other_spins_edge_above_the_conduction_band_bottom_eV": 4.07, "top_and_bottom_have_opposite_spins": false}, "structure": {"cell": {"a": 8.254, "c": 22.818}, "sites": [["Ni", "3a", 0, 0, 0], ["Ni", "3a", 0, 0, 0.2023], ["Ni", "3a", 0, 0, 0.5119], ["S", "9b", -0.0022, 0.7113, 0.1068], ["S", "9b", 0.0337, 0.3664, 0.2698], ["O", "9b", 0.0063, 0.7968, 0.0507], ["O", "9b", 0.0509, 0.2178, 0.9456], ["O", "9b", 0.0903, 0.234, 0.56], ["O", "9b", 0.0883, 0.2298, 0.2534], ["O", "9b", 0.1447, 0.4698, 0.3226], ["O", "9b", 0.1642, 0.7311, 0.4359], ["O", "9b", 0.1889, 0.7561, 0.8191], ["O", "9b", 0.1865, 0.7432, 0.1231]], "relaxed_in": "r²SCAN+U (U = 2.4 eV on Ni)", "starting_structure": "a calculated one from the Materials Project"}, "ground_state": {"method": "r²SCAN+U", "program": "our DFT code", "energy_above_hull_meV_per_atom": 165, "magnetic_order": "ferrimagnetic"}, "notes_on_the_results": {"notes": ["The remaining notes are on the crystal's structure and ground state.", "The electrons with a U may settle in several states, and this is the lowest that a search found in this cell."]}, "run_times": {"this_property": ["Our DFT code, r²SCAN+U single point with density of states (33 atoms, 5×5×5 k-mesh, 8×8×8 k-mesh for the density of states, spin-polarised): 7.4 min on 16 vCPUs (Intel Xeon)."]}}